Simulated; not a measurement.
{"formula": "AlNb4Te4Se4", "space_group": "F-43m", "property": "relaxed structure and formation energy", "method": {"name": "r²SCAN+rVV10", "program": "dft", "known_error": "On compounds with a large volume per atom in our tests, it missed measured formation enthalpies by 0.06 eV per atom and volumes by 1.7% on average. Its competing phases and elements may have used any of our builds. Put on one zero, their energies agreed within 0.13 meV per atom in nine of ten, but about one magnetic run in fifty ended in another state."}, "notes": ["A learned potential took the relaxation's first steps, and DFT finished it. No distortion of lower symmetry was looked for, except any that an order of spins or orbitals brings, so the crystal may be unstable against one.", "The values with spin–orbit coupling rest on a further run, with no atom moved and the spins started along c. All the others leave it out.", "The hull is built from a list of measured and predicted phases of these elements, in the same method. Most of those were relaxed by a learned potential and then loosely by DFT, which in a few left the potential's cell as it was.", "In our tests the cohesive energies of 22 transition metals missed by 0.4 eV per atom on average, and a compound carries its elements' errors in proportion.", "The formation energy is relative to fcc Al, bcc Nb, trigonal Te and trigonal Se.", "Our list of phases has no other structure of this formula, so none was compared.", "r²SCAN+rVV10 can choose the wrong magnetic order, or give one to a crystal that really has none."], "caution": "Some of these results are doubtful; see the notes after them.", "values": {"formation_energy_eV_per_atom": -0.812, "energy_above_hull_meV_per_atom": 0, "cohesive_energy_eV_per_atom": 4.79, "band_gap_eV": 0.39, "gap_is_direct": false, "least_direct_gap_eV": 0.59, "density_g_per_cm3": 6.15, "volume_Å3_per_atom": 25.43, "magnetic_order": "ferromagnetic", "kind_of_order_is_decided_in_this_method": false, "net_moment_μB_per_formula_unit": 1.0, "formation_energy_with_spin_orbit_eV_per_atom": -0.807, "band_gap_with_spin_orbit_eV": 0.37, "dimensions_of_bonding": 3, "is_polar": false, "nearest_neighbours_Å": {"Nb–Se": 2.55, "Al–Te": 2.57}, "neighbours": {"Al": "4 Te at 2.57 Å [AlTe₄ tetrahedron]", "Nb": "3 Se at 2.55 Å, 3 Te at 2.99 Å and 3 Nb at 3.03 Å [NbSe₃Te₃ octahedron, angles 73 to 105°]", "Te": "1 Al at 2.57 Å and 3 Nb at 2.99 Å", "Se": "3 Nb at 2.55 Å"}, "lowest_mixture_of_other_formulas": [{"formula": "Nb5Se8", "space_group": "P6_3/mmc", "share_of_atoms": 0.429, "formation_energy_eV_per_atom": -1.054, "structure_is_by_analogy": true}, {"formula": "AlNb3Te6", "space_group": "Pnma", "share_of_atoms": 0.33, "formation_energy_eV_per_atom": -0.568, "structure_is_by_analogy": true}, {"formula": "NbTe2", "space_group": "C2/m", "share_of_atoms": 0.132, "formation_energy_eV_per_atom": -0.547, "structure_is_from": "the Materials Project"}, {"formula": "Al2TeSe2", "space_group": "I4_1md", "share_of_atoms": 0.11, "formation_energy_eV_per_atom": -0.854, "structure_is_by_analogy": true}], "energy_above_that_mixture_meV_per_atom": -8}, "structure": {"cell": {"a": 10.976}, "sites": [["Al", "4a", 0, 0, 0], ["Nb", "16e", 0.4024, 0.4024, 0.4024], ["Te", "16e", 0.1353, 0.1353, 0.1353], ["Se", "16e", 0.63, 0.63, 0.63]], "relaxed_in": "r²SCAN+rVV10", "before_relaxation": {"source": "a calculated one, made by putting other elements into a structure from the Materials Project or the Crystallography Open Database and relaxing it with the learned potential PET-OMat", "space_group": "F-43m", "cell": {"a": 11.059}, "sites": [["Al", "4a", 0, 0, 0], ["Nb", "16e", 0.4023, 0.4023, 0.4023], ["Te", "16e", 0.1361, 0.1361, 0.1361], ["Se", "16e", 0.6302, 0.6302, 0.6302]]}}, "notes_on_the_results": {"notes": ["Through its 4 Te, Al shares corners with 12 Nb. Through its 3 Te and 3 Se, Nb shares edges with 6 Nb, and corners with 3 Al.", "The magnetic order is undecided, since the orders that were compared may have ended in different structures or states.", "In its magnetic order, a distortion strains the crystal by up to 1.3% and shifts atoms by up to 0.10 Å, which is averaged out in the structure that is given. Before that averaging, 3/4 of Nb has 3 Se (1 at 2.55 and 2 at 2.56 Å) and 1/4 has 3 Se at 2.53 Å.", "The band gap runs from the top of the valence bands at a point near k = (0.29, 0.29, 0) in the majority spin to the bottom of the conduction bands at X in the other. The least direct gap within one spin lies at a point near k = (0.62, 0.1, 0.1). Here k is in the reciprocal axes of the conventional cell.", "In r²SCAN+rVV10, a gap as narrow as this crystal's is often half the real one, or less."]}, "run_times": {"relaxation_and_ground_state": ["The learned potential PET-MAD, first guess at the structure, which DFT may not use (13 atoms): 13 s on 4 vCPUs (AMD EPYC).", "r²SCAN+rVV10 single point, 11 runs (13 atoms): from 6 s (5×5×5 k-mesh, light settings) to 48 s (4×4×4 k-mesh, spin-polarised, light settings) on 4 vCPUs (AMD EPYC), summing to 3.9 min.", "r²SCAN+rVV10 single point, 9 runs (spin-polarised): from 13 s (13 atoms, 7×7×7 k-mesh) to 41 s (26 atoms, 64 k-points, light settings) on 16 vCPUs, summing to 3.7 min.", "r²SCAN+rVV10 relaxation, 8 runs (spin-polarised): from 15 s (13 atoms, 128 k-points, 2 steps) to 85 s (26 atoms, 64 k-points, 6 steps) on 16 vCPUs (AMD EPYC), summing to 4.3 min.", "r²SCAN+rVV10 single point with band energies, 4 runs (13 atoms, spin-polarised): from 12 s (50 k-points, bands at 16 k-points) to 38 s (128 k-points, bands at 61 k-points) on 16 vCPUs (AMD EPYC), summing to 96 s.", "r²SCAN+rVV10+SOC single point with band energies (13 atoms, 50 k-points, bands at 16 k-points): 32 s on 16 vCPUs (AMD EPYC).", "Together these used 3.0 vCPU-hours."]}}